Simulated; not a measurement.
{"formula": "La4RhPd2", "space_group": "Cm", "property": "Bader charges", "method": {"name": "r²SCAN, with Bader's analysis of the density", "program": "our DFT code", "known_error": "In our tests on over 100 crystals, our DFT code's and VASP's mean charges of an element differed by 0.01 e in the median, and by about 0.3 e at most, in perchlorates, where our DFT code's match a calculation with all the electrons."}, "notes": ["Sites are numbered by element in the order of the structure's list, and are given only where an element's atoms differ by 0.05 e or more.", "A Bader charge is not an oxidation state: in a salt it's usually smaller, and in an alloy it also counts how the atoms share the space.", "Our own script averages the atoms' charges, and gives any maximum of the density on a bond between two like atoms of a non-metal or metalloid to those atoms.", "Electrons between the atoms, as in an electride, count as an atom's unless the density has a maximum there."], "structure": {"cell": {"a": 11.631, "b": 9.256, "c": 7.755, "beta": 109.83}, "sites": [["La", "2a", 0, 0, 0], ["La", "2a", 0.0068, 0, 0.5106], ["La", "2a", 0.498, 0, 1.0028], ["La", "2a", 0.508, 0, 0.5107], ["La", "4b", 0.2372, 0.243, 0.8764], ["La", "4b", 0.2442, 0.2329, 0.3728], ["Rh", "2a", 0.2705, 0, 0.6406], ["Rh", "2a", 0.2751, 0, 0.1412], ["Pd", "2a", 0.7799, 0, 0.6295], ["Pd", "2a", 0.7767, 0, 0.1585], ["Pd", "4b", 0.4611, 0.2486, 0.7348]], "relaxed_in": "r²SCAN", "starting_structure": "a calculated one from the Alexandria database"}, "values": {"mean_charges_e": {"La": 1.19, "Rh": -1.7, "Pd": -1.54}, "charges_of_unlike_sites_e": {"La1": 1.15, "La2": 1.14, "La3": 1.18, "La4": 1.17, "La5": 1.3, "La6": 1.15, "Rh1": -1.52, "Rh2": -1.88, "Pd1": -1.35, "Pd2": -1.66, "Pd3": -1.57}, "mean_basin_volumes_Å3": {"La": 26.7, "Rh": 29.7, "Pd": 30.0}}, "ground_state": {"method": "r²SCAN", "program": "our DFT code", "energy_above_hull_meV_per_atom": 51, "magnetic_order": "none"}, "run_times": {"this_property": ["Our DFT code, r²SCAN single point with Bader charges (14 atoms, 245 k-points): 37 s on 16 vCPUs (AMD EPYC)."]}}